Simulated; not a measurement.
{"material": "P4/mmm Ba₂Nb₅O₉(001) on P2₁3 CoSi(100)", "family": "joints between two conductors", "design": {"substrate": "CoSi", "film": "Ba2Nb5O9", "fit": 1}, "method": "One abrupt interface between two stoichiometric slabs in vacuum, at 0 K, with the film strained to the substrate. Indices are on the axes of each space group's standard setting. Each crystal was relaxed beforehand in r²SCAN+rVV10 in VASP. The learned potential PET-MAD ranked its faces and endings, and with D3 chose the arrangement, and but for magnetic metals and some other magnets set the film's thinning and inner displacements and each slab's far face, which DFT holds as they are. r²SCAN+rVV10 in our DFT code (PAW, 480 eV, dipole correction) relaxed up to 6 Å on each side of the interface, and the same atoms of each slab alone, for up to three pairs of endings. The values are those of the pair with the highest work of separation less the cost of its two cuts, which is the potential's less what the bare slabs gain in DFT.", "check_against_measurements": {"summary": "The works were compared with published values for 30 pairs. The 6 pairs of solid elements, whose values rest on estimated surface energies, were 0.27 J/m² off (root mean square), but the 24 of a metal on a carbide, nitride or boride, mostly measured as liquid drops and then raised by 28% (the median by which the solid metals' calculated surface energies exceed their liquids' measured surface tensions), were 1.3 J/m² too high on average, and their differences hardly beat predicting none (1.15 against 1.26 J/m²). The work functions of 41 faces, nearly all of elements, were 0.31 eV off, and 0.11 eV too low on average. Works between other compounds, and the distance, are unchecked. About a fifth of the library was added after this comparison: most of its magnets, ordered alloys and semimetals, every crystal of over 24 atoms, and those with Pr, Nd or a noble gas.", "properties": {"work of separation": {"bar": "missed, with an error in a change of 1.18 J/m², against a bar of 0.45 and 1.44 for predicting no change", "least_change_taken_as_resolved": "1.45 J/m²"}, "contact potential": {"bar": "missed, with an error in a change of 0.41 eV, against a bar of 0.30 and 0.82 for predicting no change", "least_change_taken_as_resolved": "0.45 eV"}}}, "warnings": ["Nothing tests how far the two crystals would react in time, or whether this interface could be grown. Other faces, endings or oxygen contents can give very different values."], "substrate": {"formula": "CoSi", "space_group": "P2_13", "lattice_lengths_A": [4.376, 4.376, 4.376], "face": "(100)", "cells_in_the_ending": 1, "outer_planes_before_relaxing": "CoSi, CoSi at 0.9 Å, CoSi at 2.2 Å", "on_the_relaxed_bare_face": "each element's outermost atom lies at a depth of 0.0 Å for Si and 0.0 Å for Co", "bare_work_function_eV": 4.6}, "film": {"formula": "Ba2Nb5O9", "space_group": "P4/mmm", "lattice_lengths_A": [4.168, 4.168, 12.203], "face": "(001)", "cells_in_the_ending": 1, "outer_planes_before_relaxing": "NbO₂, Nb₂O at 2.1 Å", "on_the_relaxed_bare_face": "each element's outermost atom lies at a depth of 0.0 Å for O, 0.1 Å for Nb and 5.9 Å for Ba", "note": "The lattice lengths are the unstrained crystal's, and the bare levels the strained film's.", "bare_work_function_eV": 3.58}, "fit": "1 cell of Ba₂Nb₅O₉(001) on 1 of CoSi(100), with [010] along [010], in 19.1 Å² and 40 atoms; the film is strained by +5.0% and +5.0% in the plane and −3.0% along its normal", "values": {"work_of_separation_J_per_m2": 2.08, "shortest_distance_across_A": 1.86, "contact_potential_eV": -1.02}, "standard_errors": {}, "definitions": {"work_of_separation_J_per_m2": "The energy to part the interface into two relaxed slabs, with the film still strained.", "shortest_distance_across_A": "The shortest distance between an atom of the substrate and one of the film.", "contact_potential_eV": "The film's work function less the substrate's, on the bare faces that join."}, "search": ["the learned potential PET-MAD, with D3's dispersion, relaxed 32 placings of 2 pairs of endings, and has a work of separation of 2.25 J/m² for this one", "CoSi ends, before relaxing and in one cell of its face, in CoSi, CoSi at 0.9 Å, CoSi at 2.2 Å", "Ba₂Nb₅O₉ ends, before relaxing and in one cell of its face, in NbO₂, Nb₂O at 2.1 Å"], "other_endings": ["in the same DFT with Ba₂Nb₅O₉ ending in BaO, NbO₂ at 2.1 Å, which ranks 0.57 J/m² behind: contact potential −3.01 eV and work of separation 1.49 J/m², with a bare work function of 1.59 eV for Ba₂Nb₅O₉ and O–Co nearest across (its joined cell's furthest atom, of Ba, moved 0.36 Å)"], "bonding": "shortest distance across 1.86 Å (O–Si, the film's atom first); contacts within 1.17 times their covalent radii and 0.7 Å of both atoms' shortest: O–Si 5.2 per nm² at 1.86 Å, O–Co 5.2 per nm² at 2.02 Å, Nb–Co 5.2 per nm² at 2.76 Å", "structure": {"cell_A": [[4.376, 0.0, 0.0], [0.0, 4.376, 0.0], [0.0, 0.0, 38.4]], "symbols": "Co Si Si Co Co Si Si Co Co Si Si Co Co Si Si Co Co Si Si Co Co Si Si Co Ba O Nb O O O Ba O O Nb Nb Nb O Nb O O", "substrate_atoms": 24, "positions_from_the_learned_potential_A": [[0.47, 1.76, 7.54], [2.67, 2.56, 7.47], [0.42, 3.94, 8.12], [2.64, 0.42, 8.35], [1.74, 2.65, 9.63], [3.97, 1.77, 9.62], [1.77, 0.41, 10.43], [3.92, 3.9, 10.51], [0.46, 1.72, 11.76], [2.6, 2.59, 11.8], [0.41, 3.97, 12.62], [2.64, 0.46, 12.66], [1.73, 2.64, 13.94], [3.97, 1.78, 13.99], [1.78, 0.41, 14.8], [3.92, 3.91, 14.84], [0.46, 1.72, 16.1], [2.61, 2.6, 16.16], [0.39, 3.96, 16.99], [2.64, 0.46, 17.0], [1.73, 2.66, 18.26], [3.97, 1.74, 18.4], [1.71, 0.55, 19.15], [3.9, 3.9, 19.14], [3.99, 0.9, 30.67], [1.74, 3.07, 30.93], [1.79, 3.09, 29.01], [1.79, 0.89, 29.02], [3.96, 3.09, 29.02], [1.76, 3.08, 27.06], [3.97, 0.9, 26.88], [1.77, 0.9, 25.12], [3.96, 3.1, 25.13], [1.77, 3.09, 24.95], [1.78, 0.96, 23.05], [3.94, 3.08, 23.05], [3.95, 0.91, 23.06], [1.79, 3.02, 21.02], [1.75, 0.89, 20.95], [3.92, 3.15, 20.99]], "relaxed_positions_A": [[0.47, 1.76, 7.54], [2.67, 2.56, 7.47], [0.42, 3.94, 8.12], [2.64, 0.42, 8.35], [1.74, 2.65, 9.63], [3.97, 1.77, 9.62], [1.77, 0.41, 10.43], [3.92, 3.9, 10.51], [0.46, 1.72, 11.76], [2.6, 2.59, 11.8], [0.41, 3.97, 12.62], [2.64, 0.46, 12.66], [1.73, 2.64, 13.94], [3.97, 1.78, 13.99], [1.78, 0.41, 14.8], [3.92, 3.92, 14.85], [0.45, 1.72, 16.13], [2.6, 2.59, 16.18], [0.39, 3.96, 16.99], [2.63, 0.45, 17.04], [1.71, 2.67, 18.3], [3.97, 1.74, 18.43], [1.69, 0.55, 19.17], [3.89, 3.91, 19.17], [3.98, 0.92, 30.68], [1.73, 3.08, 30.94], [1.78, 3.11, 29.03], [1.78, 0.91, 29.03], [3.94, 3.11, 29.03], [1.75, 3.09, 27.07], [3.96, 0.92, 26.89], [1.76, 0.91, 25.14], [3.95, 3.1, 25.16], [1.76, 3.1, 24.97], [1.76, 0.88, 23.06], [3.93, 3.13, 23.07], [3.94, 0.93, 23.06], [1.79, 3.09, 21.02], [1.75, 0.96, 20.98], [3.91, 3.16, 21.05]], "largest_force_eV_per_A": 0.04}, "run_times": ["structure search with the learned potential PET-MAD and D3 (40 atoms): 205 s on 16 vCPUs (AMD EPYC).", "r²SCAN+rVV10 relaxation of a slab in our DFT code, 3 runs (24 to 40 atoms): 32 to 92 s each on 16 vCPUs (AMD EPYC, Intel Xeon).", "r²SCAN+rVV10 single point of a slab in our DFT code, 4 runs (16 to 40 atoms): 31 to 66 s each on 16 vCPUs (AMD EPYC, Intel Xeon).", "r²SCAN+rVV10 relaxation of a slab in our DFT code, 2 runs (16 atoms): 47 to 119 s each on 16 vCPUs (AMD EPYC).", "r²SCAN+rVV10 single point of a slab in our DFT code (16 atoms): 57 s on 16 vCPUs (Intel Xeon)."]}